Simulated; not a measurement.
{"formula": "CdS", "space_group": "F-43m", "property": "orbital make-up of the electronic states", "method": {"name": "r²SCAN, with Löwdin's projections of the states", "program": "our DFT code", "known_error": "In our tests on 61 crystals, our DFT code and VASP agreed within 0.05 eV on a centre and 1 point on a share nine times in ten, but another choice of orbitals often changes a share by 10 to 60% of itself, and typically moves a centre by 0.1 eV, or by 0.3 for an early metal's d and 0.7 for a metal's p."}, "notes": ["Our DFT code projects the states on free atoms' orbitals, made orthogonal by Löwdin's method, and our own script averages over energy, so counts and shares are approximate.", "A shell's centre is the mean energy of the middle 80% of its filled states, over all its element's atoms, and its marks are the means around their 10% and 90% points. Its count includes its share of the bonds, so a formally empty shell has one too.", "In our tests against measurement (in arXiv:1505.05245 and arXiv:2007.11150), r²SCAN put the d states of Zn and Cd 1.6 to 3.2 eV too high.", "Energies are from the valence-band top, and states are counted down to −17 eV. A shell may have gaps between its marks, so its centre is a mean and needn't be a level. Weight in a distant band can pull a mark far out, and the centre too.", "The shares of the highest filled and the lowest empty state are means over any states that are degenerate with them. Those within 0.3 eV can differ, since a flatter band nearby can outweigh that state.", "The remaining notes are on the crystal's structure and ground state.", "The gap in r²SCAN is typically 20 to 30% too narrow, by our tests."], "caution": "Some of these results are doubtful; see the notes after them.", "structure": {"cell": {"a": 5.878}, "sites": [["Cd", "4a", 0, 0, 0], ["S", "4c", 0.25, 0.25, 0.25]], "relaxed_in": "r²SCAN", "starting_structure": "a measured one from the Crystallography Open Database"}, "values": {"filled_shells": {"Cd 4d": {"electrons_per_atom": 10.0, "centre_eV": -7.54, "lower_mark_eV": -7.8, "upper_mark_eV": -6.9}, "S 3p": {"electrons_per_atom": 5.2, "centre_eV": -1.96, "lower_mark_eV": -4.7, "upper_mark_eV": -0.7}}, "shares_within_0.3_eV_of_the_valence_band_top_percent": {"S 3p": 91, "Cd 4d": 7, "the rest": 2}, "shares_within_0.3_eV_of_the_conduction_band_bottom_percent": {"S 3p": 8, "the rest": 91}, "shares_of_the_highest_filled_state_percent": {"S 3p": 91, "Cd 4d": 8, "the rest": 1}, "shares_of_the_lowest_empty_state_percent": {"the rest": 100}}, "ground_state": {"method": "r²SCAN", "program": "our DFT code", "energy_above_hull_meV_per_atom": 0, "magnetic_order": "none"}, "notes_on_the_results": {"notes": ["The rest of the states lies in shells that aren't named, such as most elements' outer s, or in no orbital, as between the atoms. At the conduction-band bottom it is so large that the named shells are a poor description. Most metals' empty p shells aren't projected on, so their neighbours' counts and shares take in part of that weight."]}, "run_times": {"this_property": ["Our DFT code, r²SCAN single point with density of states (2 atoms, 8×8×8 k-mesh, 16×16×16 k-mesh for the density of states): 4 s on 4 vCPUs (AMD EPYC)."]}}